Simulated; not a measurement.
{"formula": "SrNi5Sn2", "space_group": "Immm", "property": "Mössbauer parameters", "of": {"nucleus": "119Sn"}, "method": {"name": "r²SCAN", "program": "dft", "known_error": "In our tests its isomer shifts missed 27 measured ones by 0.12 mm/s on average, and its splittings were typically a quarter off, and too large for tin(II)."}, "notes": ["The parameters are for atoms at rest. Velocities are for the γ ray of 23.87 keV. The splitting has the sign of eQVzz, for the excited level's tabulated quadrupole moment Q of −132 mb (Stone, IAEA, INDC(NDS)-0833, 2021).", "The isomer shift is against CaSnO₃ or SnO₂, from the density at the nucleus by a straight line that is fitted to the measured shifts of 27 sites. How well it ranks similar crystals hasn't been tested.", "Spin–orbit coupling is left out, which can move the gradients at and beside Sn. In our tests it moved some heavy elements' by next to nothing, and Bi's in Bi₂Se₃ by over half."], "values": {"sites": {"Sn": {"isomer_shift_mm_per_s": 1.75, "quadrupole_splitting_mm_per_s": 0.98, "Vzz_1e21_V_per_m2": -11.0, "asymmetry": 0.67, "Vzz_axis": "along c (towards a neighbouring Ni)"}}}, "structure": {"cell": {"a": 3.928, "b": 6.614, "c": 10.306}, "sites": [["Sr", "2a", 0, 0, 0], ["Ni", "2d", 0.5, 0, 0.5], ["Ni", "8l", 0, 0.1787, 0.3814], ["Sn", "4j", 0.5, 0, 0.2577]], "relaxed_in": "r²SCAN", "starting_structure": "a calculated one from the Alexandria database"}, "ground_state": {"method": "r²SCAN", "program": "dft", "energy_above_hull_meV_per_atom": 193, "magnetic_order": "none"}, "notes_on_the_results": {"notes": ["By Löwdin's projections, Sn's valence shell holds 1.44 s and 3.00 p electrons, of which the p orbital along the axis of Vzz holds 1.07 electrons, and the two across it 0.96 each on average. These counts move charge from anions to cations, so they compare only between sites with like neighbours, and to about 0.03 electron. In our tests an imbalance of under 0.2 electron followed the gradient poorly. In a few test crystals an s electron was worth about +3.6 mm/s of shift, and a p electron −0.4."]}, "run_times": {"this_property": ["r²SCAN single point with electric field gradients, 2 runs (8 atoms): 9 s (1,536 k-points) and 21 s (3,072 k-points) on 16 vCPUs (AMD EPYC).", "r²SCAN single point (8 atoms, 675 k-points): 20 s on 4 vCPUs (AMD EPYC).", "Together these used 9.3 vCPU-minutes."]}}